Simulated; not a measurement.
{"formula": "Na3P11", "space_group": "Pbcn", "property": "spin–orbit splittings at the band edges", "method": {"name": "r²SCAN with spin–orbit coupling", "program": "dft", "known_error": "In our tests on 11 semiconductors with no atom heavier than tellurium, r²SCAN's split-off energies were typically 5% under the measured ones (in Carrier and Wei, arXiv:cond-mat/0403409), while its gaps are usually too narrow, and its spin splittings have had only one test against measurement (Sakano et al., arXiv:1205.3005)."}, "notes": ["The bands, and so the gap, were made self-consistent with spin–orbit coupling, with no atom moved.", "The crystal has an inversion, which with time reversal keeps every level twofold, so no band's spins are split.", "The remaining notes are on the crystal's structure and ground state.", "The gap in r²SCAN is typically 20 to 30% too narrow, by our tests."], "values": {"r²SCAN_gap_without_the_coupling_eV": 2.03, "r²SCAN_gap_with_the_coupling_eV": 2.03, "valence_top_at": "Γ", "conduction_bottom_at": "Γ", "valence_spin_splitting_meV": 0, "valence_spin_splitting_coefficient_α_eV_Å": 0, "conduction_spin_splitting_meV": 0, "conduction_spin_splitting_coefficient_α_eV_Å": 0}, "structure": {"cell": {"a": 9.825, "b": 12.469, "c": 10.493}, "sites": [["Na", "4c", 0, 0.2469, 0.25], ["Na", "8d", 0.2429, 0.4955, 0.5781], ["P", "4c", 0, 0.0047, 0.25], ["P", "8d", 0.019, 0.3537, 0.507], ["P", "8d", 0.0856, 0.1111, 0.8819], ["P", "8d", 0.0882, 0.3861, 0.8156], ["P", "8d", 0.1005, 0.2003, 0.5664], ["P", "8d", 0.1924, 0.2321, 0.7598]], "relaxed_in": "r²SCAN", "starting_structure": "a measured one from the Crystallography Open Database"}, "ground_state": {"method": "r²SCAN", "program": "dft", "energy_above_hull_meV_per_atom": 0, "magnetic_order": "none"}, "notes_on_the_results": {"notes": ["Without the coupling, neither edge is a threefold level that lies clear of the other bands, so no split-off energy is given."]}, "run_times": {"this_property": ["r²SCAN+SOC single point with band energies (56 atoms, 8 k-points, with a search for the band edges over many further k-points): 50 s on 16 vCPUs (AMD EPYC)."]}}